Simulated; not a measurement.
{"formula": "Y3Ni7Si4", "space_group": "C2/m", "property": "Bader charges", "method": {"name": "r²SCAN, with Bader's analysis of the density", "program": "our DFT code", "known_error": "In our tests on over 100 crystals, our DFT code's and VASP's mean charges of an element differed by 0.01 e in the median, and by about 0.3 e at most, in perchlorates, where our DFT code's match a calculation with all the electrons."}, "notes": ["Sites are numbered by element in the order of the structure's list, and are given only where an element's atoms differ by 0.05 e or more.", "A Bader charge is not an oxidation state: in a salt it's usually smaller, and in an alloy it also counts how the atoms share the space.", "Our own script averages the atoms' charges, and gives any maximum of the density on a bond between two like atoms of a non-metal or metalloid to those atoms.", "Electrons between the atoms, as in an electride, count as an atom's unless the density has a maximum there."], "values": {"mean_charges_e": {"Y": 1.68, "Ni": -0.53, "Si": -0.33}, "charges_of_unlike_sites_e": {"Ni1": -0.58, "Ni2": -0.57, "Ni3": -0.5, "Ni4": -0.51, "Si1": -0.26, "Si2": -0.39}, "mean_basin_volumes_Å3": {"Y": 13.7, "Ni": 14.3, "Si": 15.6}}, "structure": {"cell": {"a": 14.691, "b": 3.84, "c": 8.985, "beta": 126.5}, "sites": [["Y", "2a", 0, 0, 0], ["Y", "4i", 0.3237, 0, 0.328], ["Ni", "2c", 0, 0, 0.5], ["Ni", "4i", 0.1645, 0, 0.4211], ["Ni", "4i", 0.3103, 0, 0.9729], ["Ni", "4i", 0.494, 0, 0.7233], ["Si", "4i", 0.1114, 0, 0.828], ["Si", "4i", 0.3358, 0, 0.7177]], "relaxed_in": "r²SCAN", "starting_structure": "a calculated one from the Alexandria database"}, "ground_state": {"method": "r²SCAN", "program": "our DFT code", "energy_above_hull_meV_per_atom": 64, "magnetic_order": "none"}, "run_times": {"this_property": ["Our DFT code, r²SCAN single point with Bader charges (14 atoms, 432 k-points): 31 s on 16 vCPUs (AMD EPYC)."]}}